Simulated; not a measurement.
{"formula": "CuBSe2", "space_group": "I-42d", "property": "Raman spectrum", "method": {"name": "harmonic modes at Γ, from force constants, Born charges and Raman tensors by perturbation theory in r²SCAN, with Placzek's formula for a powder's areas at 532 nm and 300 K, off resonance", "program": "The DFT code, with our own scripts for the modes, their symmetries and their areas", "known_error": "In our tests on 40 insulators, half of 110 measured Raman lines were met within 1.4%, and nine in ten within 7%."}, "notes": ["Strongest means of largest area. Widths aren't calculated, and a narrow line may stand taller.", "Stability away from Γ wasn't calculated.", "The remaining notes are on the crystal's structure and ground state.", "r²SCAN puts Cu's and Ag's filled d levels too high, so such a compound's gap is typically 0.6 to 1.1 eV too narrow, and can close."], "caution": "Some of these results are doubtful; see the notes after them.", "structure": {"cell": {"a": 5.287, "c": 9.67}, "sites": [["Cu", "4a", 0, 0, 0], ["B", "4b", 0, 0, 0.5], ["Se", "8d", 0.2964, 0.25, 0.125]], "relaxed_in": "r²SCAN", "starting_structure": "a calculated one from the Materials Project"}, "values": {"lines_allowed_by_symmetry": 13, "strongest_line_cm-1": null, "strongest_line_percent_of_area": null, "strongest_line_efficiency_1e-9_per_cm_per_sr": null, "total_efficiency_1e-9_per_cm_per_sr": null, "lines": [{"frequency_cm-1": 78, "symmetry": "E", "area_percent_of_strongest": null, "kinetic_energy_and_motion": "Cu 58%, Se 41%"}, {"frequency_cm-1": 116, "symmetry": "B1", "area_percent_of_strongest": null, "kinetic_energy_and_motion": "Cu 88%"}, {"frequency_cm-1": 133, "symmetry": "B2", "area_percent_of_strongest": null, "kinetic_energy_and_motion": "Cu 57%, Se 37%"}, {"frequency_cm-1": 214, "symmetry": "E", "area_percent_of_strongest": null, "kinetic_energy_and_motion": "Se 77%, Cu 20%"}, {"frequency_cm-1": 219, "symmetry": "A1", "area_percent_of_strongest": null, "kinetic_energy_and_motion": "Se 100%"}, {"frequency_cm-1": 242, "symmetry": "B1", "area_percent_of_strongest": null, "kinetic_energy_and_motion": "Se 87%"}, {"frequency_cm-1": 480, "symmetry": "B2", "area_percent_of_strongest": null, "kinetic_energy_and_motion": "B 88%; stretches B–Se"}, {"frequency_cm-1": 510, "symmetry": "E", "area_percent_of_strongest": null, "kinetic_energy_and_motion": "B 95%; stretches B–Se"}, {"frequency_cm-1": 570, "symmetry": "B1", "area_percent_of_strongest": null, "kinetic_energy_and_motion": "B 98%; stretches B–Se"}, {"frequency_cm-1": 579, "symmetry": "E", "area_percent_of_strongest": null, "kinetic_energy_and_motion": "B 94%; stretches B–Se"}], "other_lines_cm-1": [160, 217, 231], "optical_modes_by_where_symmetry_allows_them": {"Raman": "A1 + 3B1", "Raman and infrared": "3B2 + 6E", "neither Raman nor infrared": "2A2"}, "mean_electronic_permittivity": 8.85}, "ground_state": {"method": "r²SCAN", "program": "dft", "energy_above_hull_meV_per_atom": 42, "magnetic_order": "none"}, "notes_on_the_results": {"notes": ["Of the 13 lines, 10 are described in full.", "The program's own bound on the numerical error of the Raman tensors, in r²SCAN, stayed over a quarter of their largest entry on the meshes that were tried. That happens where the bands are light and the gap is narrow, and here the gap on the k-mesh is about 1.7 eV. So the lines' areas are unsettled, and nothing that rests on them counts as a value.", "By the unsettled areas, the line of largest area, at 214 cm⁻¹ and of symmetry E, has an efficiency of 1111 × 10⁻⁹ per cm and steradian, and 29% of the area of all the transverse lines. Together, they have 3804 in the same unit.", "The Raman tensors hadn't settled with the k-points and the real-space grids. The DFT code bounds their error by 42% of the largest entry, and a strength goes as their square.", "With a least direct gap of only 1.71 eV in r²SCAN, the Raman strengths are rough, and in our test a gap of 1.2 eV gave ZnO the wrong strongest line. They grow fast as a gap narrows, so any error in the gap shows in them, and a laser of 2.33 eV that is near the real gap, or above it, gives other strengths, by resonance.", "Polar modes are given at their transverse frequencies, with only the Raman area that is scattered near those. Their longitudinal and oblique waves scatter at other frequencies, up to 595 cm⁻¹, and are left out of the lines, the total and the shares."]}, "run_times": {"this_property": ["r²SCAN DFPT Γ-point phonons, permittivity and Born charges with their ground state (8 atoms, 5×5×5 k-mesh, 6×6×6 k-mesh for the field's response in a reduced basis): 3.0 min on 16 vCPUs (Intel Xeon).", "r²SCAN DFPT Raman tensors and χ⁽²⁾ with their ground state, 2 runs (8 atoms, 6×6×6 k-mesh for the field's response in a reduced basis): 3.8 min (6×6×6 k-mesh) and 10 min (5×5×5 k-mesh) on 16 vCPUs (AMD EPYC).", "Together these used 4.5 vCPU-hours."]}}